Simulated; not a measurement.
{"material": "perovskite BaZrO₃ with 2 Bi for Ba and 1 Ba vacancy in 8 formula units, in the lowest arrangement found, stress-free", "wanted": "its permittivity, soft modes and gap, as a capacitor's dielectric", "series": ["perovskite BaZrO₃ with 2 M for Ba and 1 Ba vacancy in 8 formula units, in the lowest arrangement found, stress-free: M changes", "perovskite AZrO₃ with 2 Bi for A and 1 A vacancy in 8 formula units, in the lowest arrangement found, stress-free: A changes", "perovskite BaMO₃ with 2 Bi for Ba and 1 Ba vacancy in 8 formula units, in the lowest arrangement found, stress-free: M changes"], "method": "Plane-wave PAW DFT in VASP 6.6.1 (a patched build, r10), at 0 K and without spin, in a neutral periodic cell, Ba₅Bi₂Zr₈O₂₄. It has a cutoff of 600 eV, mostly the GW potentials, a correction for Pulay stress, and 8 k-points, moved a quarter of a step off Γ. The learned potential PET-MAD relaxed all 6 distinct arrangements of the added and missing atoms. It then searched for distortions from 190 shaken starts, and PBEsol relaxed its lowest 3 minima and went on from the lowest. The arrangements had two searches, of which the second and longer favoured symmetric ones, and replaced the first only if PBEsol put it 3 meV per formula unit lower. Each functional relaxed the atoms and the lattice itself, and went on downhill wherever a vibration at Γ was unstable, alone or with a strain, whose stiffness was taken from the learned potential. So only distortions with this cell's period were tried. Force constants are by central differences: along all 114 directions in PBEsol, and along the soft and polar ones (22 in r²SCAN+rVV10 and 22 in the LDA) in the others, with PBEsol's between the rest. Optical permittivities and Born charges are by perturbation theory, which VASP doesn't have for meta-GGAs. So each permittivity that is labelled r²SCAN+rVV10 has that functional's structure and forces, but PBEsol's optical part and Born charges on that structure. For fields of 1 MV/cm, the atoms are relaxed at fixed strain under the field's forces on their zero-field Born charges, with the symmetry that the field leaves. Gaps are on a finer mesh through Γ. A hybrid's is for the r²SCAN+rVV10 structure, as PBEsol's gap there plus the hybrid's change from it on a coarse mesh. The dielectric-dependent hybrid is PBE0 with its share of exact exchange set to 1 over PBEsol's mean optical permittivity there.", "definitions": "Permittivities are relative and at fixed strain, for one domain with classical ions at 0 K, and have no part from moving walls, hopping defects or carriers. a, b and c are the conventional axes of the ideal perovskite structure, as this cell deforms them. Where it shears them, values along a, b and c are along the three perpendicular directions that lie nearest to them. A mean is a third of the trace. A numerical range is for every force constant being 0.1 eV/Å² stiffer or softer, and a permittivity is given as over a value where a direction that carries a dipole is too flat to resolve. The permittivity between two fields is the change in electric displacement over the change in field, each applied to the relaxed cell. An axis's soft mode is the lowest transverse vibration that gives at least a tenth of the ions' permittivity along it, or else the one that gives most. Where several give about a tenth, a slight change in the forces can change which that is. A negative frequency is an imaginary one. A polar distortion is one that allows a polarisation which the ions on their ideal sites wouldn't, and may be only a dopant's off-centring. Shifts are from the nearest ideal sites, less the anions' mean shift. Their polarisation has no part from the electrons, and includes that of the atoms that move around a dopant or vacancy, which isn't ferroelectricity. Space groups hold within 0.012 Å, and coordinations are Hoppe's effective ones. A cell's framework is the bonds of the cations on Zr's sites, up to 1.3 times each one's mean length. The cell counts as its phase while it keeps most of the ideal framework's bonds, gains few others, and keeps roughly its shape, so it may be tilted, distorted, or rebuilt around a dopant.", "known_errors": ["Against measurements, where the first method is judged by marks that were set beforehand. In these checks alone, a cell with any polar distortion counts as having a 1/ε of 0, since none of the measured crystals is ferroelectric.", "1/ε of zirconates, hafnates, scandates and like perovskites at room temperature, in r²SCAN+rVV10, PBEsol and the LDA: 22 values are off by a mean 10%, 13% and 11%, or with signs −2.5%, −8% and −2.3% (mark 20%). That passes.", "1/ε between undoped oxides or their axes, in r²SCAN+rVV10, PBEsol and the LDA: 20 changes are off by 23%, 24% and 26% of their mean size (mark 50%); the sign is right in 20, 20 and 20 of 20 (mark 80%). That passes. Scored again afterwards, with each polar cell's own permittivity: 20 changes are off by 24%, 26% and 26% of their mean size; the sign is right in 20, 19 and 20 of 20.", "1/ε with doping or alloying, in rutile, perovskites and MgO, where Al in rutile has only a sign, in r²SCAN+rVV10, PBEsol and the LDA: 7 changes are off by 132%, 122% and 136% of their mean size (mark 50%); the sign is right in 8, 5 and 7 of 10 (mark 80%). That misses. Scored again afterwards, with each polar cell's own permittivity: 7 changes are off by 62%, 72% and 63% of their mean size; the sign is right in 8, 6 and 7 of 10.", "The permittivity in a field has no check against measurements for such oxides.", "Undoped oxides' soft modes at room temperature, in r²SCAN+rVV10, PBEsol and the LDA: 11 values are off by a mean 17%, 27% and 15%, or with signs −14%, −27% and −9% (mark 15%). That misses.", "Undoped oxides' lattice constants at room temperature, in r²SCAN+rVV10, PBEsol and the LDA: 12 values are off by a mean 0.2%, 0.3% and 1.2%, or with signs −0.2%, −0.3% and −1.2% (mark 0.5%). That passes.", "Undoped oxides' optical permittivity, which for the first method is PBEsol's on its structure, in r²SCAN+rVV10, PBEsol and the LDA: 7 values are off by a mean 15%, 16% and 15%, or with signs 15%, 16% and 15% (mark 10%). That misses.", "Undoped oxides' gaps, mostly optical ones, in HSE06, the dielectric-dependent hybrid, r²SCAN+rVV10, PBEsol and the LDA: 18 values are off by a mean 8%, 6%, 29%, 42% and 40%, or with signs −2.6%, 3.0%, −29%, −42% and −40% (mark 10%); 11 changes are off by 38%, 20%, 38%, 48% and 43% of their mean size (mark 50%); the sign is right in 10, 11, 10, 9 and 10 of 11 (mark 80%). That passes.", "A ferroelectric cell's permittivity is that of one frozen domain. So a dopant or strain that makes it more polar can lower it here, and yet raise it at room temperature, by bringing the Curie point nearer. No such permittivity has a check against measurements.", "A finer k-mesh moved a soft mode's force constant by up to 0.1 eV/Å² in rutile, anatase and SrTiO₃, which is about 3% of a permittivity of 100, and 30% of one of 1,000. Equivalent axes can differ by as much. Four cases were repeated whole on finer meshes, which moved their gaps by under 1%.", "In the first 63 repeats in Quantum ESPRESSO, with other potentials, PBEsol's 1/ε differed by a median 3%. Soft crystals differed more: KTaO₃'s permittivity was about 330 here and 2,500 there, and BaO's 109 and 75.", "A doped cell is one arrangement, and not an average over them. So the arrangement, and the cell's shape, can decide the sign of a change, and of a trend with the share.", "The learned potential slightly favours polar forms. Of the first 135 cells that were searched again from another seed, two ended lower, by 1 and 4 meV per formula unit. "], "doubts": ["Some of these results are doubtful; see the notes after them."], "static_permittivity_along_a_b_c": {"r²SCAN+rVV10": [26.5, 28.4, 28.4], "PBEsol": [28.2, 31.8, 31.8], "LDA": [26.5, 30.3, 30.3]}, "mean_static_permittivity": {"r²SCAN+rVV10": 27.8, "PBEsol": 30.6, "LDA": 29.0}, "optical_permittivity_along_a_b_c": {"PBEsol on the r²SCAN+rVV10 structure": [4.98, 4.97, 4.97], "PBEsol": [4.99, 4.98, 4.98], "LDA": [4.99, 4.98, 4.98]}, "along c (the most polarisable axis in PBEsol)": {"static_permittivity's_numerical_range": {"r²SCAN+rVV10": [27.8, 29.0], "PBEsol": [30.9, 32.8], "LDA": [29.4, 31.4]}, "permittivity_between_fields_of_±1_MV_per_cm": {"r²SCAN+rVV10": 28.3, "PBEsol": 31.9, "LDA": 30.4}, "polarisation_gained_in_each_field_uC_per_cm2": {"r²SCAN+rVV10": [2.42, 2.42], "PBEsol": [2.74, 2.74], "LDA": [2.61, 2.61]}, "energy_stored_in_each_field_J_per_cm3": {"r²SCAN+rVV10": [1.21, 1.21], "PBEsol": [1.37, 1.37], "LDA": [1.29, 1.29]}}, "soft_mode_along_a_b_c_per_cm": {"r²SCAN+rVV10": [234, 134, 134], "PBEsol": [224, 100, 100], "LDA": [229, 102, 102]}, "its_share_of_the_ions'_permittivity": {"r²SCAN+rVV10": [0.3, 0.21, 0.21], "PBEsol": [0.28, 0.12, 0.12], "LDA": [0.23, 0.11, 0.11]}, "the_cell's_lowest_and_highest_optical_vibration_per_cm": {"PBEsol": [48, 790]}, "gap_eV": {"r²SCAN+rVV10": 3.99, "PBEsol": 3.48, "LDA": 3.53, "HSE06": 5.0, "dielectric-dependent hybrid": 5.31}, "dielectric-dependent_hybrid's_share_of_exact_exchange": 0.201, "space_group": {"r²SCAN+rVV10": "P4mm, with a polar distortion", "PBEsol": "P4mm, with a polar distortion", "LDA": "P4mm, with a polar distortion"}, "a_b_c_A": {"r²SCAN+rVV10": [4.189, 4.174, 4.174], "PBEsol": [4.181, 4.161, 4.161], "LDA": [4.15, 4.129, 4.129]}, "angles_deg": {"r²SCAN+rVV10": [90.0, 90.0, 90.0], "PBEsol": [90.0, 90.0, 90.0], "LDA": [90.0, 90.0, 90.0]}, "volume_per_formula_unit_A3": {"r²SCAN+rVV10": 73.0, "PBEsol": 72.41, "LDA": 70.75}, "mean_polar_shift_of_Zr_along_a_b_c_A": {"r²SCAN+rVV10": [-0.119, 0.0, 0.0], "PBEsol": [-0.121, 0.0, 0.0], "LDA": [-0.117, 0.0, 0.0]}, "polarisation_of_the_ions'_shifts_by_formal_charges_uC_per_cm2": {"r²SCAN+rVV10": 26.7, "PBEsol": 27.1, "LDA": 26.8}, "mean_angle_at_the_anions_that_join_octahedra_deg": {"r²SCAN+rVV10": 166.6, "PBEsol": 166.4, "LDA": 166.0}, "what_explains_them_in_r²SCAN+rVV10": {"by_element": {"Ba": {"mean_bond_A": 2.905, "shortest_bond_A": 2.756, "coordination": 11.2, "largest_shift_A": 0.13, "mean_PBEsol_born_charge_along_a_b_c_e": [2.68, 2.81, 2.81]}, "Bi": {"mean_bond_A": 2.257, "shortest_bond_A": 2.239, "coordination": 4.1, "largest_shift_A": 0.83, "mean_PBEsol_born_charge_along_a_b_c_e": [2.67, 4.41, 4.41]}, "Zr": {"mean_bond_A": 2.094, "shortest_bond_A": 2.008, "coordination": 5.8, "largest_shift_A": 0.15, "mean_PBEsol_born_charge_along_a_b_c_e": [6.22, 5.59, 5.59]}, "O": {"largest_shift_A": 0.29, "mean_PBEsol_born_charge_along_a_b_c_e": [-2.85, -2.82, -2.82]}}, "framework's_bonds": {"ideal": 48, "lost": 0, "new": 0}, "valence_edge": {"over_the_mean_potential_at_the_oxygen_cores_eV": 121.86, "elements'_shares": {"O": 0.98}}, "conduction_edge": {"over_the_mean_potential_at_the_oxygen_cores_eV": 125.85, "elements'_shares": {"Bi": 0.41, "Zr": 0.39, "O": 0.16}}}, "changes": {"from": "perovskite BaZrO₃, stress-free", "1000 over the mean static permittivity": {"r²SCAN+rVV10": 15.4, "PBEsol": 14.7, "LDA": 14.0, "methods_agree_on_the_sign": "yes"}, "the permittivity between fields of ±1 MV/cm along the most polarisable axis": {"r²SCAN+rVV10": -20.1, "PBEsol": -24.3, "LDA": -19.4, "methods_agree_on_the_sign": "yes"}, "the gap, in eV": {"r²SCAN+rVV10": 0.25, "PBEsol": 0.23, "LDA": 0.25, "HSE06": 0.25, "dielectric-dependent hybrid": 0.24, "methods_agree_on_the_sign": "yes"}}, "r²SCAN+rVV10_structure": {"cell_A": [[8.379, 0.0, 0.0], [0.0, 8.349, 0.0], [0.0, 0.0, 8.349]], "fractional_positions": {"Ba": "0.9937 0.0000 0.5000; 0.9937 0.5000 0.0000; 0.4962 0.0000 0.5000; 0.4962 0.5000 0.0000; 0.4988 0.5000 0.5000", "Bi": "0.9185 0.5000 0.5000; 0.4108 0.0000 0.0000", "Zr": "0.2424 0.2544 0.2544; 0.2424 0.2544 0.7456; 0.2424 0.7456 0.2544; 0.2424 0.7456 0.7456; 0.7484 0.2408 0.2408; 0.7484 0.2408 0.7592; 0.7484 0.7592 0.2408; 0.7484 0.7592 0.7592", "O": "0.2785 0.2330 0.0000; 0.0027 0.2524 0.2524; 0.2785 0.0000 0.2330; 0.2542 0.2303 0.5000; 0.0027 0.2524 0.7476; 0.2785 0.0000 0.7670; 0.2785 0.7670 0.0000; 0.0027 0.7476 0.2524; 0.2542 0.5000 0.2303; 0.2542 0.7697 0.5000; 0.0027 0.7476 0.7476; 0.2542 0.5000 0.7697; 0.7467 0.2821 0.0000; 0.5053 0.2622 0.2622; 0.7467 0.0000 0.2821; 0.7699 0.2733 0.5000; 0.5053 0.2622 0.7378; 0.7467 0.0000 0.7179; 0.7467 0.7179 0.0000; 0.5053 0.7378 0.2622; 0.7699 0.5000 0.2733; 0.7699 0.7267 0.5000; 0.5053 0.7378 0.7378; 0.7699 0.5000 0.7267"}}, "notes_on_the_results": {"doubts": ["In PBEsol the cell is polar, so its permittivity may be a frozen ferroelectric's, and far from that at room temperature."]}, "run_times": ["a search with the learned potential PET-MAD (39 atoms): 228 s on 16 vCPUs (AMD EPYC).", "a search with the learned potential PET-MAD (39 atoms): 350 s on 32 vCPUs (AMD EPYC).", "PBEsol relaxation in VASP, 4 runs (39 atoms): 279 to 510 s each on 32 vCPUs (AMD EPYC, Intel Xeon).", "PBEsol forces on displaced atoms in VASP, 3 runs (39 atoms): 1,350 to 1,885 s each on 32 vCPUs (AMD EPYC, Intel Xeon).", "r²SCAN+rVV10 relaxation in VASP (39 atoms): 1,870 s on 32 vCPUs (AMD EPYC).", "PBEsol permittivity and Born charges by perturbation theory in VASP, 2 runs (39 atoms): 2,223 to 2,861 s each on 32 vCPUs (AMD EPYC).", "r²SCAN+rVV10 forces on displaced atoms in VASP, 3 runs (39 atoms): 1,033 to 2,101 s each on 32 vCPUs (AMD EPYC).", "r²SCAN+rVV10 relaxation under constant forces in VASP (39 atoms): 1,275 s on 32 vCPUs (AMD EPYC).", "r²SCAN+rVV10 levels on a fine mesh in VASP (39 atoms): 1,002 s on 32 vCPUs (AMD EPYC).", "PBEsol relaxation under constant forces in VASP (39 atoms): 423 s on 32 vCPUs (AMD EPYC).", "PBEsol levels on a fine mesh in VASP, 2 runs (39 atoms): 854 to 866 s each on 32 vCPUs (AMD EPYC).", "LDA relaxation in VASP (39 atoms): 566 s on 32 vCPUs (AMD EPYC).", "LDA forces on displaced atoms in VASP, 2 runs (39 atoms): 265 to 956 s each on 32 vCPUs (AMD EPYC).", "LDA permittivity and Born charges by perturbation theory in VASP (39 atoms): 2,493 s on 32 vCPUs (AMD EPYC).", "LDA relaxation under constant forces in VASP (39 atoms): 378 s on 32 vCPUs (AMD EPYC).", "LDA levels on a fine mesh in VASP (39 atoms): 644 s on 32 vCPUs (AMD EPYC).", "HSE06 single point in VASP (39 atoms): 944 s on 32 vCPUs (AMD EPYC).", "dielectric-dependent hybrid single point in VASP (39 atoms): 802 s on 32 vCPUs (AMD EPYC)."]}